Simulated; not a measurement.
{"material": "A free film of monoclinic (P2₁/c) Hf0.5Zr0.5O2 with (011) faces, 8 layers of cations thick, at its crystal's own lattice, with 1 × (O replaced by NH) on each face of the cell", "series": ["A free film of monoclinic (P2₁/c) Hf0.5Zr0.5O2 with (011) faces, 8 layers of cations thick, at its crystal's own lattice, with both faces ended alike. What changes is the ending.", "A free film of a compound in the phase monoclinic (P2₁/c) with (011) faces, 8 layers of cations thick, at its crystal's own lattice, with 1 × (O replaced by NH) on each face of the cell. What changes is the compound.", "A free film of monoclinic (P2₁/c) Hf0.5Zr0.5O2 with (011) faces, 8 layers of cations thick, at its crystal's own lattice, with n × (O replaced by NH) on each face of the cell. What changes is the number n.", "A free film of Hf0.5Zr0.5O2 with faces that come from the fluorite cube's {110}, 8 layers of cations thick, at its crystal's own lattice, with 1 × (O replaced by NH) on each face of the cell. What changes is the phase and its face."], "method": "Plane-wave PAW DFT in VASP 6.6.1, with static nuclei and a 600 eV cutoff, on a neutral periodic film of Zr8Hf8O30N2H2 with 14 Å of vacuum and a dipole correction. It was cut from the crystal's r²SCAN+rVV10 structure (indexed on a cell of 5.107, 5.209 and 5.268 Å at 90.0°, 99.2° and 90.0°), with a face of 5.107 × 7.409 Å at 83.5°. Hf and Zr fill alternate planes, which cross the film. Energies are on a 3×1 k-mesh that is shifted off Γ. Levels are on a 2×2 one with Γ, which can miss a band's edge, and so are HSE06's energies, as differences from r²SCAN+rVV10's. One-shot HSE06 is HSE06's energy and levels on r²SCAN+rVV10's orbitals, without self-consistency. There is no vibrational energy, substrate or electrode. The learned potential PET-MAD, with an electrostatic term of ours, relaxed 858 arrangements of a face on 1 cut of the crystal, with the inside held, and then 32 whole films. With its steps, r²SCAN+rVV10 relaxed 1 structure. No larger cell was searched, and no other phase unless the film fell into it. Every atom was free, with no symmetry. The other functionals' values are single points on that structure and on its crystal's. By our own marks, a film keeps its phase if at most a twentieth of its middle layers' bonds break, as few are new, and as vectors they lie within 0.42 Å of the crystal's on average. A bond that moves by over 1.2 Å counts as broken.", "known_errors": ["We have no measured energy for this sort of ending.", "The crystals' ionisation energies in HSE06, one-shot or self-consistent, against 9 from photoemission on oxides and GaN: 7% off on average (our mark is 10%), and 3 are too large in size; the changes between them are 71% off (mark 50%), and 24 of 27 go the right way. This missed our marks.", "A search with twice the effort, from another seed, found a lower form, by over 0.02 J/m², in 3 of 34 films with an ending or moved ions that keep their phase. The largest gain was 0.09 J/m², or 8% of their mean surface energy.", "The records give the forms so found, but a film with no such start may have missed as much.", "With hydrogen on the faces, the levels depend on which of several nearly tied arrangements is lowest. In 33 of our first 94 watered films with several forms, those within 0.1 eV of each other differed by over 0.5 eV in the vacuum's step, and by up to 1.9 eV, or 30% of an ionisation energy.", "In PBEsol, Quantum ESPRESSO's energies for each area differ from VASP's by 1.1% on average, in 82 of our bare films.", "On average over the 306 of our bare Hf0.5Zr0.5O2 films that had both, one-shot HSE06 differs from self-consistent HSE06 by 0.2% in the energy for each area, +0.05 eV (+0.6%) in the ionisation energy and +0.13 eV (+2.4%) in the gap."], "thickness_at_the_crystal's_density_nm": 1.47, "r²SCAN+rVV10_phase": "Of the 78 bonds that its middle has as cut, it has broken 0, and it has made 0 new. As vectors they lie 0.07 Å from the crystal's. The coordination there is 6.8. So it keeps its phase.", "energies": {"about": "The film's energy over that of its crystal and the gases, for the area of its two faces, so it's their mean. The cell takes up 2 NH3 and gives off 2 H2O, as free molecules at 0 K.", "surface_energy_J_per_m2": {"r²SCAN+rVV10": 2.318, "r²SCAN": 2.111, "PBEsol": 1.97, "LDA": 2.179, "one-shot HSE06": 1.962, "HSE06": 1.961, "spread_as_percent_of_the_main_value": 15}, "the_compound's_usual_phase": "monoclinic (P2₁/c)", "the_film's_energy_over_that_phase's_crystal_and_the_gases_meV_per_cation": {"r²SCAN+rVV10": 679.9, "r²SCAN": 619.2, "PBEsol": 577.8, "LDA": 639.0, "one-shot HSE06": 575.4, "HSE06": 575.1}, "coverage": "2.66 × (O replaced by NH) per nm²", "energy_of_the_change_from_the_bare_film_eV": {"for": "each (O replaced by NH)", "r²SCAN+rVV10": 1.009, "r²SCAN": 1.044, "PBEsol": 0.965, "LDA": 0.99, "one-shot HSE06": 0.974, "HSE06": 0.977, "methods_agree_on_the_sign": "yes"}}, "r²SCAN+rVV10_stress": {"about": "The film's stress beyond its crystal's, as the mean of its two faces. It's positive where a face would shrink, and x is along the cell's first axis.", "surface_stress_N_per_m": {"xx": -0.95, "yy": 2.43, "xy": 0.79}}, "levels_eV": {"the_top's_vacuum_over_the_bottom's": {"r²SCAN+rVV10": -0.04, "r²SCAN": -0.04, "PBEsol": -0.04, "LDA": -0.04, "HSE06": -0.06}, "about_the_edges": "Against the vacuum beside each face. The film's own edges are its last filled and first empty levels, wherever in the film they lie. The crystal's edges are those of the bulk, placed by the mean potential at the middle layers' cations, so they leave out surface states and confinement.", "the_film's_own_edges": {"r²SCAN+rVV10": {"top": {"ionisation_energy": 6.09, "electron_affinity": 2.01}, "bottom": {"ionisation_energy": 6.13, "electron_affinity": 2.05}, "gap": 4.08}, "one-shot HSE06": {"top": {"ionisation_energy": 6.74, "electron_affinity": 1.57}, "bottom": {"ionisation_energy": 6.78, "electron_affinity": 1.61}, "gap": 5.18}, "HSE06": {"top": {"ionisation_energy": 6.66, "electron_affinity": 1.58}, "bottom": {"ionisation_energy": 6.72, "electron_affinity": 1.63}, "gap": 5.09}}, "the_crystal's_edges": {"r²SCAN+rVV10": {"top": {"ionisation_energy": 6.33, "electron_affinity": 2.07}, "bottom": {"ionisation_energy": 6.38, "electron_affinity": 2.11}, "gap": 4.27}, "one-shot HSE06": {"top": {"ionisation_energy": 7.07, "electron_affinity": 1.62}, "bottom": {"ionisation_energy": 7.11, "electron_affinity": 1.66}, "gap": 5.45}, "HSE06": {"top": {"ionisation_energy": 6.98, "electron_affinity": 1.63}, "bottom": {"ionisation_energy": 7.03, "electron_affinity": 1.68}, "gap": 5.35}}, "change_in_the_crystal's_ionisation_energy_from_the_bare_film_as_the_faces'_mean": {"r²SCAN+rVV10": 0.05, "one-shot HSE06": 0.05, "HSE06": 0.03, "methods_agree_on_the_sign": "too close to tell"}}, "r²SCAN+rVV10_structure": {"about": "Coordinations are Hoppe's effective ones, with their weighted bond lengths. An anion's charge is Bader's, with its hydrogens'. A face's anions are those down to 1.2 Å under its outer layer of cations.", "space_group_within_0.05_A": "P1", "its_cut_leaves_two_like_faces": true, "the_crystal": {"coordination": 6.7, "bond_A": 2.134, "bader_charge_e": 2.66, "anions": ["4 O on 3 cations at 2.09 Å, -1.31 e", "4 O on 4 cations at 2.20 Å, -1.36 e"]}, "layers_of_cations_from_the_top": {"coordination": [5.2, 6.3, 6.8, 6.8, 6.8, 6.8, 6.2, 5.3], "bond_A": [2.084, 2.13, 2.134, 2.137, 2.137, 2.135, 2.126, 2.086], "bader_charge_e": [2.56, 2.64, 2.66, 2.66, 2.66, 2.66, 2.63, 2.57]}, "spacings_between_them_A": [1.316, 2.237, 1.496, 2.169, 1.497, 2.252, 1.299], "their_changes_from_the_crystal's_percent": [-14.4, 4.4, -2.7, 1.2, -2.6, 5.1, -15.5], "each_face's_anions_and_any_foreign_ones_inside": {"top": ["1 NH on 3 cations at 2.32 Å, -1.23 e", "1 O on 2 cations at 1.98 Å, -1.22 e", "3 O on 3 cations at 2.11 Å, -1.32 e"], "bottom": ["1 NH on 3 cations at 2.31 Å, -1.23 e", "1 O on 2 cations at 1.97 Å, -1.22 e", "3 O on 3 cations at 2.11 Å, -1.32 e"]}, "cell_A": [[5.107, 0.0, 0.0], [0.842, 7.361, 0.0], [0.0, 0.0, 29.0]], "fractional_positions": {"H": "0.9675 0.1297 0.7582; 0.9598 0.3751 0.2418", "N": "0.8181 0.1355 0.7348; 0.1122 0.3681 0.2646", "O": "0.2506 0.4946 0.7295; 0.7529 0.6571 0.7205; 0.2422 0.8628 0.6975; 0.4270 0.1698 0.6821; 0.9171 0.3739 0.6590; 0.8153 0.8882 0.6533; 0.4444 0.5239 0.6479; 0.3166 0.9928 0.6032; 0.9544 0.6283 0.5990; 0.8520 0.1482 0.5934; 0.3498 0.3432 0.5651; 0.5077 0.6628 0.5595; 0.9975 0.8687 0.5316; 0.8949 0.3835 0.5282; 0.5259 0.0122 0.5216; 0.4006 0.4953 0.4764; 0.0366 0.1248 0.4718; 0.9328 0.6431 0.4671; 0.4295 0.8416 0.4391; 0.5865 0.1620 0.4337; 0.0784 0.3649 0.4055; 0.9781 0.8791 0.4010; 0.6095 0.5144 0.3947; 0.4845 0.9865 0.3508; 0.1177 0.6188 0.3457; 0.0135 0.1394 0.3400; 0.5102 0.3356 0.3158; 0.6938 0.6408 0.3008; 0.1836 0.8559 0.2785; 0.6780 0.0107 0.2688", "Hf": "0.6103 0.9238 0.7111; 0.0863 0.6282 0.6736; 0.6835 0.4249 0.5946; 0.1620 0.1304 0.5418; 0.7655 0.9202 0.4668; 0.2424 0.6298 0.4163; 0.8466 0.4100 0.3416; 0.3304 0.1138 0.2894", "Zr": "0.6010 0.3987 0.7110; 0.0848 0.1016 0.6577; 0.6868 0.8798 0.5825; 0.1663 0.5889 0.5321; 0.7680 0.3789 0.4575; 0.2473 0.0844 0.4048; 0.8435 0.8823 0.3242; 0.3211 0.5852 0.2868"}}, "run_times": ["a crystal's r²SCAN+rVV10 relaxation in VASP, with steps from PET-MAD (12 atoms): 255 s on 16 vCPUs (AMD EPYC).", "a search of the faces with the learned potential PET-MAD, 5 runs (48 to 50 atoms): 185 to 350 s each on 16 vCPUs (AMD EPYC, Intel Xeon).", "a film's r²SCAN+rVV10 relaxation in VASP, with steps from PET-MAD, 2 runs (48 to 50 atoms): 394 to 440 s each on 16 vCPUs (AMD EPYC).", "relaxations with the learned potential PET-MAD, 3 runs (48 to 50 atoms): 29 to 40 s each on 8 vCPUs (AMD EPYC, Intel Xeon).", "a film's single points in VASP, in r²SCAN+rVV10, r²SCAN, PBEsol and the LDA, with Bader's charges by critic2, 2 runs (48 to 50 atoms): 848 to 944 s each on 16 vCPUs (AMD EPYC).", "a film's one-shot HSE06 single point in VASP, after one in r²SCAN+rVV10, 2 runs (48 to 50 atoms): 690 to 749 s each on 16 vCPUs (AMD EPYC).", "a film's HSE06 single point in VASP, after one in r²SCAN+rVV10, 2 runs (48 to 50 atoms): 6,271 to 6,863 s each on 32 vCPUs (AMD EPYC, Intel Xeon).", "a crystal's single points in VASP, in r²SCAN+rVV10, r²SCAN, PBEsol and the LDA, with Bader's charges by critic2 (12 atoms): 194 s on 8 vCPUs (Intel Xeon).", "a crystal's one-shot HSE06 single point in VASP, after one in r²SCAN+rVV10, 2 runs (12 atoms): 210 to 284 s each on 8 vCPUs (AMD EPYC).", "a crystal's HSE06 single point in VASP, after one in r²SCAN+rVV10, 2 runs (12 atoms): 754 to 929 s each on 32 vCPUs (AMD EPYC, Intel Xeon).", "a crystal's single points in VASP, in r²SCAN+rVV10, r²SCAN, PBEsol and the LDA, with Bader's charges by critic2 (12 atoms): 322 s on 16 vCPUs (AMD EPYC).", "a molecule's r²SCAN+rVV10 relaxation in VASP, and its single points in the other functionals, 2 runs (3 to 4 atoms): 344 to 457 s each on 16 vCPUs (AMD EPYC, Intel Xeon)."]}